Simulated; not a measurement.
{"formula": "Y3Rh", "space_group": "Pnma", "property": "dilute substitutional solute", "of": {"solute": "P"}, "method": {"name": "r²SCAN supercell, relaxed in a fixed cell and corrected for its strain", "program": "dft", "known_error": "In pure non-magnetic metals, plain r²SCAN missed 22 measured heats of solution by 0.13 eV on average and up to 0.5, 32 changes of volume by 0.6 Å³ and up to 3.8, with transition metals' the worst, and 18 bindings with a vacancy by 0.07 eV and up to 0.2, and all three heats at saturation were 0.3 to 0.7 eV too high; no compound was checked; no magnet was checked in this functional."}, "notes": ["One atom of P took the place of one of Rh or Y in a ferromagnetic supercell of 48 atoms that repeats every 9.6 Å, and the atoms were relaxed in the fixed cell. Each of three unlike sites was calculated.", "An element's sites are numbered in the order in which the structure lists them."], "caution": "The crystal's structure or ground state is in some doubt; see the notes after the results.", "structure": {"cell": {"a": 7.149, "b": 9.6, "c": 6.356}, "sites": [["Y", "4c", 0.0392, 0.25, 0.1407], ["Y", "8d", 0.1726, 0.0652, 0.6749], ["Rh", "4c", 0.3807, 0.25, 0.9435]], "relaxed_in": "r²SCAN", "starting_structure": "a calculated one from the Materials Project"}, "values": {"replaces": "Rh", "heat_of_solution_from_its_element_eV": -3.35, "chemical_potential_of_the_replaced_atom_for_that_heat_from_its_element_eV": -2.08, "heat_of_solution_at_saturation_eV": 0.41, "change_of_volume_Å3_per_solute_atom": 1.6}, "ground_state": {"method": "r²SCAN", "program": "dft", "energy_above_hull_meV_per_atom": 0, "magnetic_order": "ferromagnetic"}, "notes_on_the_results": {"notes": ["Its heat of solution on Rh is −3.35 eV, counted from black P (space group Cmce; measured enthalpies usually start from red P or else from white P, which lies higher), so dissolving it gives off heat. That is for the growth of the host that favours the solute most, with a chemical potential, counted from the element at 0 K, of −2.08 eV for Rh, in equilibrium with elemental Y. The heat would be −0.84 eV on Y2 and −0.66 eV on Y1, in the growth that favours each. So those differences needn't be site preferences. The P prefers the site of Rh to that of Y2 by 2.57 eV where the host is grown poorest in Rh, and the site of Rh to that of Y2 by 2.35 eV where it is poorest in Y. At saturation the heat on Rh is 0.41 eV, with chemical potentials, counted from the elements at 0 K, of −3.76 eV for P and −2.08 eV for Rh, in equilibrium with elemental Y and solid Y₆P₅ from Alexandria. That heat depends on how stable solid Y₆P₅ really is, for which only a predicted structure was used. The higher the heat at saturation, the less dissolves.", "With the P on Rh, relaxing moves the nearest atoms: 6 Y by up to 0.12 Å outwards. The P ends 0.06 Å off the site, and as nearest neighbours has 7 Y at 2.80 to 3.31 Å. By the cell's stress and the host's bulk modulus, each atom of P would swell the crystal by 1.6 Å³, or 6% of a mean atom's volume. The P has next to no moment. It changes the crystal's net moment by +0.44 μB.", "On Y2 the P would change the volume by −18.2 Å³, ends 0.96 Å off the site, and has 2 Rh at 2.32 to 2.49 Å. On Y1 it would change the volume by −11.2 Å³, ends 1.31 Å off the site, and has 2 Rh at 2.53 to 2.57 Å and 3 Y at 2.79 to 3.02 Å.", "No site between the atoms was calculated. Each cell was relaxed again after the P had been pushed 0.3 Å off its place, so that no symmetry could hold it. That gained no more than 0.02 eV. A lower form may still have been missed. Zero-point motion and the entropy of vibrations are left out.", "The remaining notes are on the crystal's structure and ground state.", "DFT often gives a metal weak moments that the real one lacks, so this one's may not be real."]}, "run_times": {"this_property": ["Choice of a supercell: 2 s on 16 vCPUs (AMD EPYC).", "r²SCAN single point, 6 runs (spin-polarised): from 5.6 min (16 atoms, 360 k-points) to 17 min (48 atoms, 120 k-points) on 16 vCPUs (AMD EPYC), summing to 64 min.", "r²SCAN relaxation in a fixed cell, 9 runs (48 atoms, 18 k-points, spin-polarised): from 3.4 min (4 steps) to 12 min (16 steps) on 16 vCPUs (AMD EPYC), summing to 54 min.", "Together these used 32 vCPU-hours.", "Its runs, timed or not, include those on the perfect crystal, but not any shared ones behind its elements' energies and its competing phases."]}}